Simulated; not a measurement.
{"formula": "Ba8PdAg2Au", "space_group": "P2/m", "property": "Mössbauer parameters", "of": {"nucleus": "197Au"}, "method": {"name": "r²SCAN", "program": "dft", "known_error": "Those of linear gold(I) were 11 to 38% too small, and those of square-planar gold(III) up to 1.9 mm/s off, most of all where the measured one is near zero."}, "notes": ["Spin–orbit coupling is left out, which can move the gradients at and beside Au. In our tests it moved some heavy elements' by next to nothing, and Bi's in Bi₂Se₃ by over half.", "The line was fitted to shifts from −1.47 to +2.45 mm/s, so one outside that range may be further off."], "structure": {"cell": {"a": 7.731, "b": 9.671, "c": 7.935, "beta": 90.05}, "sites": [["Ba", "2m", 0.2624, 0, 0.6884], ["Ba", "2n", 0.2705, 0.5, 0.681], ["Ba", "4o", 0.2187, 0.243, 0.1723], ["Pd", "1a", 0, 0, 0], ["Ag", "2l", 0.5, 0.2466, 0.5], ["Au", "1b", 0, 0.5, 0]], "relaxed_in": "r²SCAN", "starting_structure": "a calculated one from the Alexandria database"}, "values": {"sites": {"Au": {"isomer_shift_mm_per_s": null, "quadrupole_splitting_mm_per_s": 0.45, "Vzz_1e21_V_per_m2": 4.08, "asymmetry": 0.54, "Vzz_axis": "along b"}}}, "ground_state": {"method": "r²SCAN", "program": "dft", "energy_above_hull_meV_per_atom": 29, "magnetic_order": "none", "kind_of_order_is_decided_in_this_method": false}, "notes_on_the_results": {"notes": ["The parameters are for atoms at rest. Velocities are for the γ ray of 77.3 keV. The splitting has the sign of eQVzz, for the ground level's tabulated quadrupole moment Q of +547 mb (Stone, IAEA, INDC(NDS)-0833, 2021).", "At Au the isomer shift comes out as +8.54 mm/s.", "By Löwdin's projections in the DFT code, Au's d orbitals hold 9.70 electrons, and dxy + dx²−y² − (dxz + dyz)/2 − dz² is 0.00, with z along the axis of Vzz. These counts move charge from anions to cations, so they compare only between sites with like neighbours, and to about 0.03 electron. A positive imbalance makes Vzz more positive, but uneven p orbitals, which aren't counted, often outweigh it.", "The isomer shift is against a source in Pt, from the density at the nucleus by a straight line that is fitted to the measured shifts of 12 sites. It misses those by nearly a fifth of their range, so the shift isn't given as a value."]}, "run_times": {"this_property": ["r²SCAN single point with electric field gradients (12 atoms, 336 k-points): 51 s on 16 vCPUs (Intel Xeon).", "r²SCAN single point with electric field gradients on a coarser k-mesh as a check (12 atoms, 150 k-points): 1.9 min on 4 vCPUs (Intel Xeon).", "r²SCAN single point (12 atoms, 150 k-points): 34 s on 16 vCPUs (AMD EPYC).", "Together these used 30 vCPU-minutes."]}}